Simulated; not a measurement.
{"formula": "Ba3Ho2P4S16", "space_group": "Pbcn", "property": "a calculation that gave no result", "of": "the band gap in the modified Becke–Johnson potential, a semilocal stand-in for a hybrid", "method": {"name": "the mBJ potential, starting from the crystal as relaxed in r²SCAN", "program": "VASP 6.6.1", "in_general": "Tran and Blaha's potential (2009) is made for gaps. It is self-consistent on the ground state's structure and magnetic order, without spin–orbit coupling. In our tests against measured gaps, it erred by 0.2 eV without bias for 29 common s–p semiconductors, where r²SCAN was 0.55 too low. mBJ averaged 0.7 too low for wide-gap insulators, 0.4 for empty d shells and 1.3 for copper(I). Open d shells can be far off. VASP gives the potential and its levels, and our own scripts find the band edges.", "caveats": ["Our PAW files hold the 4f electrons of Ho in the core, as those of a trivalent ion, so its 4f moments and levels are left out unless a method treats that shell by name."]}, "notes": ["Its times may leave out other runs that it had begun."], "structure": {"cell": {"a": 19.261, "b": 10.336, "c": 12.676}, "sites": [["Ba", "4c", 0, 0.1171, 0.25], ["Ba", "8d", 0.227, 0.2104, 0.6085], ["Ho", "8d", 0.0732, 0.3721, 0.8874], ["P", "8d", 0.1023, 0.4952, 0.1399], ["P", "8d", 0.131, 0.0638, 0.9514], ["S", "8d", 0.0163, 0.388, 0.0988], ["S", "8d", 0.0321, 0.1209, 0.915], ["S", "8d", 0.0683, 0.3207, 0.6701], ["S", "8d", 0.1471, 0.0705, 0.1123], ["S", "8d", 0.15, 0.1142, 0.3939], ["S", "8d", 0.1515, 0.434, 0.2697], ["S", "8d", 0.1669, 0.4951, 0.514], ["S", "8d", 0.1912, 0.2097, 0.8857]], "relaxed_in": "r²SCAN", "starting_structure": "a measured one from the Crystallography Open Database"}, "notes_on_the_results": {"notes": ["It was stopped before it finished."]}, "run_times": {"this_calculation": ["VASP, mBJ ground state and band-edge search, unfinished (100 atoms, 4 k-points): 8.0 h on 60 vCPUs (Intel Xeon)."]}}